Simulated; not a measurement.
{"formula": "ZnSn2Bi", "space_group": "R3m", "property": "Bader charges", "method": {"name": "r²SCAN+rVV10, with Bader's analysis of the density", "program": "our DFT code", "known_error": "In our tests on over 100 crystals, our DFT code's and VASP's mean charges of an element differed by 0.01 e in the median, and by about 0.3 e at most, in perchlorates, where our DFT code's match a calculation with all the electrons."}, "notes": ["A Bader charge is not an oxidation state: in a salt it's usually smaller, and in an alloy it also counts how the atoms share the space.", "Our own script averages the atoms' charges, and gives any maximum of the density on a bond between two like atoms of a non-metal or metalloid to those atoms.", "Electrons between the atoms, as in an electride, count as an atom's unless the density has a maximum there.", "The values leave out spin–orbit coupling."], "structure": {"cell": {"a": 4.349, "c": 19.518}, "sites": [["Zn", "3a", 0, 0, 0], ["Sn", "3a", 0, 0, 0.3953], ["Sn", "3a", 0, 0, 0.5984], ["Bi", "3a", 0, 0, 0.8332]], "relaxed_in": "r²SCAN+rVV10", "starting_structure": "a calculated one from the Alexandria database"}, "values": {"mean_charges_e": {"Zn": -0.06, "Sn": 0.08, "Bi": -0.1}, "mean_basin_volumes_Å3": {"Zn": 17.9, "Sn": 27.4, "Bi": 33.8}}, "ground_state": {"method": "r²SCAN+rVV10", "program": "our DFT code", "energy_above_hull_meV_per_atom": 144, "magnetic_order": "none"}, "run_times": {"this_property": ["Our DFT code, r²SCAN+rVV10 single point with Bader charges (4 atoms, 2,048 k-points): 18 s on 4 vCPUs (AMD EPYC)."]}}